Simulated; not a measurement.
{"material": "amorphous SiO₂/largely crystalline HfO₂ with an oxide layer of 50% Hg and 50% Lu", "family": "dipole layers between amorphous silica and largely crystalline hafnia", "design": {"dopant": "Lu", "codopant": "Hg", "share": 50}, "added_cations_1e14_per_cm2": {"Hg": 3.63, "Lu": 3.63}, "method": "Learned potentials made this structure. NEP89 quenched the two films, and PET-MAD relaxed them, and then, with every mass set to 25 u, melted the middle of the stack at 5000 K, held it at 3200 K for 4.5 ps, cooled it to 1400 K in 9 ps and then to 100 K, and relaxed it. r²SCAN at 500 eV (PAW, Γ point, dipole correction) then relaxed it for up to 12 steps, towards 0.12 eV/Å. Atoms tagged 0 stayed where the potentials put them, and those tagged 2 moved as one body. The undoped stacks' and crystalline oxides' values were calculated beforehand in the DFT code, with the same PAW files. A threshold shift is the vacuum step of a blank, which is the same stack with a layer of HfO₂, less this stack's.", "check_against_measurements": "This method missed its check: for six elements, differences between mean shifts were 0.32 V off, where 0.25 was allowed and predicting no change gives 0.44. That supports a large change's direction, and not its size. The other quantities are unchecked. No measured shift was compared for Hg. No measured shift was compared for Lu.", "limits": "There is no silicon channel, gate metal or fixed charge, and the layer was put at the interface by hand. The potentials have no explicit long-range electrostatics. PET-MAD's energies favour large dipoles more than r²SCAN's do, so it probably exaggerates differences between layers. The slab's free faces can set its gap. The melt's height is fixed by an assumed volume for each oxide, which the added thickness mostly repeats.", "note": "This is one small glass. Its step scatters from glass to glass by 0.6 to 1.2 V, depending on the layer, so only the mean of many is a prediction. A state's shares are as the DFT code divides it among the atoms, and another division would give other shares.", "zero_of_the_shifts": "The blank only adds HfO₂ to HfO₂, which should shift nothing, yet its vacuum step lies 0.26 ± 0.05 V from that of the stack with no layer, for an unknown cause. So the zero of these shifts is unsure by about that much, and those from the blank were mostly more negative than the measured ones.", "r2SCAN": {"vacuum_step_hafnia_less_silica_eV": -2.049, "slab_gap_eV": 3.224, "highest_filled_state_shares": {"Si": 0.03, "O": 0.93, "Hf": 0.0, "Lu": 0.01, "Hg": 0.03}, "lowest_empty_state_shares": {"Si": 0.01, "O": 0.39, "Hf": 0.05, "Lu": 0.01, "Hg": 0.54}, "threshold_shift_V": 0.117, "largest_force_left_eV_per_angstrom": 2.848, "dopants": {"Hg": {"effective_coordination_number": 2.21, "oxygen_bond_angstrom": 2.264, "share_of_its_oxygens_on_Si": 0.45, "share_of_its_oxygens_on_Hf": 0.36}, "Lu": {"effective_coordination_number": 4.73, "oxygen_bond_angstrom": 2.162, "share_of_its_oxygens_on_Si": 0.53, "share_of_its_oxygens_on_Hf": 0.47}}, "Si_O_Si_bridges": 42, "oxygens_on_one_Si": 12, "O_O_bonds": 1}, "structure_from_the_learned_potentials": {"cell_angstrom": [10.5, 10.5, 29.0], "elements": "Si O O O O Si Si O O O Si O Si O O Si Si O Si Si O O O O O O O Si O O Si O O O O O O O Si O Si Si O O Si O Si O O O O Si O O O O Si O O O Si O O Si O O Si O O Si Si Si O Hf Hf O O O O O O O O Hf O Hf O O O O O Hf O Hf O Hf O O O O O Hf Hf O O Hf Hf O O O O O Hf Hf O O O O Hf Hf O O O O Hf Hf O O O O Hf Hf O O Hf Hf O Hf Hf O O O Hf O O O Lu Lu O Hg O O O Lu O O O Hg Hg O Lu Hg", "tags": "000001011011011100101010101100101100001101100101011011011110000110100100221222121111112221212121122121112212111222111122122112111222222112212211111111111111111111", "positions_angstrom": [[2.89, 8.423, 5.737], [7.888, 6.806, 6.085], [8.286, 2.009, 7.063], [9.665, 8.575, 5.589], [4.387, 8.602, 5.161], [7.851, 0.252, 13.754], [6.776, 9.222, 8.618], [4.114, 2.968, 9.93], [7.923, 7.423, 16.286], [8.072, 8.752, 7.754], [7.752, 9.057, 16.247], [0.276, 6.003, 10.242], [1.938, 3.24, 6.804], [7.347, 10.384, 9.557], [6.841, 7.811, 11.911], [9.397, 5.276, 9.786], [1.843, 8.073, 8.278], [3.144, 2.26, 6.324], [7.975, 6.665, 12.185], [1.388, 6.0, 6.278], [6.483, 2.043, 10.461], [4.971, 0.527, 5.572], [9.248, 7.363, 12.92], [1.742, 9.541, 5.379], [7.347, 5.601, 13.215], [8.966, 5.626, 8.273], [8.287, 5.853, 10.788], [7.267, 2.43, 15.607], [0.643, 9.047, 7.737], [0.4, 2.81, 6.5], [10.276, 2.176, 9.956], [2.182, 4.626, 6.041], [1.765, 9.425, 12.082], [5.878, 1.838, 16.181], [7.006, 9.18, 5.326], [5.868, 2.868, 6.016], [1.496, 6.551, 7.81], [10.315, 5.756, 5.981], [2.599, 8.284, 11.365], [4.215, 8.412, 11.467], [8.16, 8.385, 6.16], [7.593, 0.887, 10.799], [9.159, 1.394, 10.864], [10.125, 0.452, 6.109], [8.85, 5.644, 6.65], [1.341, 2.291, 10.498], [0.329, 9.528, 6.199], [2.185, 8.207, 9.801], [4.987, 1.571, 8.075], [9.654, 3.66, 9.756], [1.993, 6.881, 12.066], [9.874, 1.693, 7.081], [9.474, 0.028, 13.832], [7.343, 0.123, 12.206], [2.157, 7.042, 5.301], [6.047, 8.081, 9.516], [5.536, 7.535, 10.968], [2.505, 4.691, 10.714], [7.166, 9.698, 14.845], [5.635, 9.435, 7.491], [4.702, 1.822, 6.483], [6.578, 3.609, 8.377], [3.113, 8.473, 7.354], [1.313, 5.539, 11.408], [10.269, 5.168, 15.054], [1.97, 3.516, 8.389], [2.519, 3.315, 9.896], [10.328, 1.296, 8.566], [8.047, 4.34, 6.186], [5.553, 2.59, 9.239], [7.188, 3.207, 6.908], [5.518, 9.542, 5.878], [3.471, 2.183, 22.011], [10.47, 0.713, 23.404], [0.772, 4.879, 16.693], [6.966, 2.182, 22.016], [5.216, 4.67, 23.781], [5.221, 7.111, 23.832], [5.291, 8.828, 20.122], [5.222, 9.92, 23.777], [6.838, 6.36, 18.541], [8.672, 0.641, 19.649], [8.604, 8.68, 20.098], [3.568, 10.361, 19.559], [5.492, 0.791, 19.323], [10.406, 4.812, 19.749], [10.467, 4.71, 21.824], [10.465, 7.434, 22.019], [10.476, 9.962, 21.82], [1.744, 0.716, 19.881], [1.723, 9.917, 23.775], [2.025, 7.488, 18.577], [3.468, 4.711, 21.825], [3.362, 4.609, 19.524], [10.468, 2.185, 22.018], [7.044, 4.692, 19.656], [1.792, 8.794, 20.229], [3.469, 7.432, 22.021], [8.716, 4.67, 23.779], [8.771, 6.011, 20.072], [6.973, 7.43, 22.012], [1.822, 2.201, 18.393], [8.715, 7.297, 18.493], [1.527, 5.962, 19.77], [1.723, 1.858, 23.827], [3.471, 0.712, 23.402], [5.059, 2.329, 17.939], [8.715, 7.114, 23.839], [1.752, 6.588, 16.796], [1.276, 9.431, 15.035], [8.77, 3.453, 20.173], [3.475, 9.956, 21.82], [6.969, 5.964, 23.408], [8.717, 3.3, 22.306], [9.173, 9.646, 16.562], [2.348, 4.083, 17.742], [3.316, 1.048, 17.603], [4.692, 7.455, 15.88], [6.968, 0.715, 23.406], [8.718, 8.55, 22.304], [7.054, 3.011, 18.429], [1.716, 4.666, 23.78], [8.723, 9.923, 23.772], [3.601, 2.545, 19.404], [8.888, 2.173, 18.404], [1.718, 8.548, 22.303], [0.073, 8.359, 18.443], [10.44, 3.425, 18.151], [3.819, 6.493, 18.961], [5.216, 1.863, 23.834], [5.218, 3.302, 22.306], [5.222, 8.548, 22.305], [1.712, 7.109, 23.833], [6.969, 9.96, 21.823], [10.464, 5.962, 23.409], [6.938, 9.975, 19.713], [1.514, 3.47, 20.208], [1.719, 3.3, 22.304], [3.466, 5.962, 23.411], [9.854, 5.777, 17.838], [8.717, 1.863, 23.833], [6.97, 4.708, 21.824], [0.07, 9.992, 19.632], [4.851, 4.316, 17.709], [3.412, 8.972, 18.148], [8.58, 1.837, 16.432], [5.204, 7.63, 17.909], [8.304, 5.713, 15.025], [1.055, 2.563, 15.782], [4.627, 4.894, 15.638], [7.303, 4.028, 15.636], [6.912, 9.202, 17.727], [7.489, 1.788, 14.118], [0.21, 8.858, 13.307], [5.274, 4.089, 20.274], [0.509, 4.566, 12.386], [0.164, 0.852, 18.002], [4.851, 5.328, 13.068], [3.037, 8.486, 15.402], [5.12, 5.988, 11.064], [0.033, 0.541, 15.826], [0.975, 3.377, 13.924]]}, "structure_after_r2SCAN": {"cell_angstrom": [10.5, 10.5, 29.0], "elements": "Si O O O O Si Si O O O Si O Si O O Si Si O Si Si O O O O O O O Si O O Si O O O O O O O Si O Si Si O O Si O Si O O O O Si O O O O Si O O O Si O O Si O O Si O O Si Si Si O Hf Hf O O O O O O O O Hf O Hf O O O O O Hf O Hf O Hf O O O O O Hf Hf O O Hf Hf O O O O O Hf Hf O O O O Hf Hf O O O O Hf Hf O O O O Hf Hf O O Hf Hf O Hf Hf O O O Hf O O O Lu Lu O Hg O O O Lu O O O Hg Hg O Lu Hg", "tags": "000001011011011100101010101100101100001101100101011011011110000110100100221222121111112221212121122121112212111222111122122112111222222112212211111111111111111111", "positions_angstrom": [[2.89, 8.423, 5.737], [7.888, 6.806, 6.085], [8.286, 2.009, 7.063], [9.665, 8.575, 5.589], [4.387, 8.602, 5.161], [8.076, 0.439, 13.763], [6.776, 9.222, 8.618], [4.117, 2.977, 9.92], [8.337, 7.705, 16.313], [8.072, 8.752, 7.754], [8.092, 9.336, 16.276], [0.328, 5.98, 10.225], [1.938, 3.24, 6.804], [7.334, 10.335, 9.635], [6.9, 7.918, 11.817], [9.425, 5.289, 9.773], [1.843, 8.073, 8.278], [3.144, 2.26, 6.324], [7.996, 6.757, 12.158], [1.388, 6.0, 6.278], [6.477, 2.039, 10.456], [4.971, 0.527, 5.572], [9.271, 7.444, 12.978], [1.742, 9.541, 5.379], [7.349, 5.799, 13.262], [8.966, 5.626, 8.273], [8.365, 5.894, 10.818], [7.722, 2.79, 15.584], [0.643, 9.047, 7.737], [0.4, 2.81, 6.5], [10.283, 2.182, 9.945], [2.182, 4.626, 6.041], [1.824, 9.393, 12.102], [6.337, 2.31, 16.344], [7.006, 9.18, 5.326], [5.868, 2.868, 6.016], [1.496, 6.551, 7.81], [10.315, 5.756, 5.981], [2.619, 8.229, 11.356], [4.23, 8.338, 11.46], [8.16, 8.385, 6.16], [7.604, 0.911, 10.806], [9.16, 1.418, 10.853], [10.125, 0.452, 6.109], [8.85, 5.644, 6.65], [1.346, 2.261, 10.494], [0.329, 9.528, 6.199], [2.181, 8.19, 9.808], [4.987, 1.571, 8.075], [9.67, 3.673, 9.754], [1.989, 6.851, 12.075], [9.874, 1.693, 7.081], [9.692, 0.133, 13.82], [7.414, 0.266, 12.295], [2.157, 7.042, 5.301], [6.029, 8.051, 9.46], [5.576, 7.522, 10.922], [2.476, 4.606, 10.823], [7.417, 9.936, 14.922], [5.635, 9.435, 7.491], [4.702, 1.822, 6.483], [6.578, 3.609, 8.377], [3.113, 8.473, 7.354], [1.288, 5.503, 11.441], [10.746, 5.63, 15.072], [1.97, 3.516, 8.389], [2.518, 3.29, 9.893], [10.328, 1.296, 8.566], [8.047, 4.34, 6.186], [5.553, 2.594, 9.23], [7.188, 3.207, 6.908], [5.518, 9.542, 5.878], [3.86, 2.55, 22.011], [10.86, 1.08, 23.404], [1.174, 5.351, 16.71], [7.356, 2.55, 22.015], [5.605, 5.038, 23.781], [5.611, 7.479, 23.832], [5.604, 9.308, 20.152], [5.612, 10.287, 23.777], [7.179, 6.801, 18.7], [9.047, 1.018, 19.638], [9.026, 9.042, 20.099], [4.039, 10.812, 19.69], [6.076, 1.27, 19.34], [10.762, 5.214, 19.777], [10.857, 5.078, 21.824], [10.854, 7.801, 22.018], [10.865, 10.329, 21.82], [2.075, 1.055, 19.816], [2.112, 10.284, 23.775], [2.392, 7.947, 18.64], [3.857, 5.079, 21.825], [3.784, 5.071, 19.412], [10.858, 2.553, 22.018], [7.446, 5.143, 19.75], [2.125, 9.16, 20.281], [3.858, 7.799, 22.021], [9.106, 5.038, 23.779], [9.156, 6.387, 20.082], [7.362, 7.797, 22.012], [1.951, 2.589, 18.39], [9.09, 7.689, 18.442], [1.912, 6.29, 19.706], [2.112, 2.226, 23.827], [3.861, 1.08, 23.402], [5.845, 3.03, 18.105], [9.104, 7.482, 23.838], [2.203, 6.976, 16.896], [1.572, 9.721, 15.04], [9.153, 3.821, 20.206], [3.864, 10.324, 21.82], [7.358, 6.331, 23.408], [9.106, 3.668, 22.306], [9.491, 9.953, 16.638], [2.757, 4.39, 17.762], [3.874, 1.631, 17.878], [4.973, 7.821, 15.996], [7.357, 1.082, 23.406], [9.108, 8.918, 22.303], [7.653, 3.727, 18.281], [2.106, 5.034, 23.78], [9.112, 10.29, 23.771], [3.939, 2.381, 19.188], [9.298, 2.531, 18.386], [2.107, 8.915, 22.303], [0.461, 8.726, 18.447], [10.807, 3.823, 18.196], [4.187, 6.954, 19.204], [5.606, 2.231, 23.834], [5.607, 3.67, 22.306], [5.611, 8.916, 22.304], [2.102, 7.476, 23.833], [7.358, 10.327, 21.823], [10.853, 6.33, 23.409], [7.338, 10.311, 19.719], [2.045, 3.803, 20.157], [2.109, 3.668, 22.304], [3.855, 6.329, 23.411], [10.254, 6.164, 17.887], [9.106, 2.23, 23.833], [7.359, 5.075, 21.824], [0.41, 10.329, 19.646], [5.157, 4.885, 17.808], [3.769, 9.488, 18.21], [8.982, 2.122, 16.449], [5.534, 7.997, 17.886], [8.68, 6.106, 14.831], [1.426, 2.808, 15.899], [4.631, 4.873, 15.386], [7.892, 4.35, 15.589], [7.287, 9.451, 17.779], [7.821, 1.994, 14.165], [0.39, 8.863, 13.442], [5.627, 3.978, 20.124], [0.375, 4.598, 12.425], [0.495, 1.215, 17.954], [4.889, 5.265, 12.975], [3.372, 8.785, 15.358], [5.232, 5.965, 11.016], [0.283, 0.818, 15.727], [1.21, 3.619, 14.003]]}, "run_times": ["melt and quench of 2 cells with the learned potential PET-MAD, 64 runs (162 atoms): 2,402 to 5,779 s each on 4 vCPUs (AMD EPYC, Intel Xeon).", "r²SCAN relaxation, 122 runs (162 atoms): 155 to 1,559 s each on 16 vCPUs (AMD EPYC, Intel Xeon).", "HSE06 single point, 3 runs (162 atoms): 502 to 911 s each on 16 vCPUs (AMD EPYC, Intel Xeon)."]}